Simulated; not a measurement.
{"formula": "NbWRhIr", "space_group": "I-4m2", "property": "optical response and colour of a metal", "method": {"name": "r²SCAN", "program": "dft", "known_error": "In our tests on 21 metals, its reflectance near 633 nm missed the measured one by 4 percentage points in the median, but by 19 to 28 in copper, TiN and AuAl₂, and in an earlier test by 38 in VN."}, "notes": ["The spectrum is that of independent particles, without local fields or spin–orbit coupling. The free electrons' damping isn't calculated, but taken as 0.1 eV. The transitions between bands are smeared by 0.1 eV, and their lifetimes, which would smooth peaks and dips, are left out.", "A reflectance is a flat surface's at normal incidence, and the colour is that of its mirror reflection in daylight. They and ε are means over polarisations. The film is free-standing and has that mean ε, and the sunlight is AM1.5G. The sphere is far smaller than the wavelength, and a value for a range is a mean over photon energy.", "The lowest plasmon is taken as the first energy at which ε₁ rises through zero with an ε₂ under 2, or under 5 if that zero is sharp. The strongest peak of energy loss can lie far higher. Over 8 eV ε₁ often grazes zero, so the plasmon can be many eV wide, and another zero could have counted. Its energy hasn't been tested against measurement."], "structure": {"cell": {"a": 3.956, "c": 7.778}, "sites": [["Nb", "2a", 0, 0, 0], ["W", "2b", 0, 0, 0.5], ["Rh", "2c", 0, 0.5, 0.25], ["Ir", "2d", 0, 0.5, 0.75]], "relaxed_in": "r²SCAN", "starting_structure": "a calculated one from the Alexandria database"}, "values": {"unscreened_plasma_energy_of_free_electrons_eV": 7.42, "least_unscreened_plasma_energy_over_polarisations_eV": 6.59, "polarisation_of_plasmon_and_onset": "across c", "lowest_plasmon_eV": 9.77, "interband_onset_eV": null, "reflectance_percent": {"450 nm": 61, "550 nm": 62, "633 nm": 58, "650 nm": 57}, "permittivity_at_633_nm": {"ε1": 13, "ε2": 35}, "interband_ε2": {"0.5 eV": 45, "0.75 eV": 15, "1 eV": 13, "1.25 eV": 16, "1.5 eV": 20, "2 eV": 36, "3 eV": 23, "5 eV": 13}, "colour_CIELAB": {"L*": 82, "a*": -2, "b*": 0, "C*": 2}, "sunlight_absorbed_by_an_opaque_piece_percent": 36, "daylight_through_a_10_nm_film_percent": 11, "width_of_hyperbolic_range_eV": 0.0, "absorption_of_a_small_sphere_in_water_um2_per_um3": {"400 to 700 nm": 8.4, "700 to 1350 nm": 5.3}, "mean_interband_ε2_from_800_to_2500_nm": 18}, "ground_state": {"method": "r²SCAN", "program": "dft", "energy_above_hull_meV_per_atom": 85, "magnetic_order": "none"}, "notes_on_the_results": {"notes": ["The free electrons' plasma energy is 7.42 eV (7.8 across c and 6.6 along c). The plasmon is given for light polarised across c, where the crystal conducts best. That polarisation's ε₁ first rises through zero at 1.33 eV, but with an ε₂ of 19 that is too damped to count as a plasmon. The lowest zero that is sharp, or has little loss, is the plasmon at 9.77 eV.", "Up to 8 eV, the mean ε₂ of the transitions between bands has a local peak of 37 at 2.2 eV. For light polarised across c, the ε₂ of the transitions between bands is already over 1 at 0.3 eV, the lowest energy that is looked at, so no onset is given. A clear window, in which it stays under 1 just above the plasmon, is looked for only where the plasmon lies under 5 eV.", "At 633 nm, depending on the polarisation, it reflects 61% across c and 53% along c, a contrast of 8 points.", "Between 0.5 and 5 eV, a small sphere of it in water absorbs with its most prominent peak at 1.31 eV, where its cross-section for each volume is 7.4 μm² per μm³ and ε is −5.3 + 18i for the polarisation that absorbs most. By 5 eV that cross-section has risen further, to 42. The sphere's plasmon needs ε₁ near −3.5 and a small ε₂.", "From 2.62 eV to 4.39 eV, ε₁ is negative for one polarisation and positive for another, and that is the widest of several such stretches. But to count as hyperbolic it has to be larger in size than ε₂ in both, and no such range is 0.05 eV wide. Within that stretch it comes nearest at 3.32 eV, where ε is −6.5 + 23i across c and 3.1 + 20i along c."]}, "run_times": {"this_property": ["r²SCAN single point with independent-particle optics (4 atoms, 972 k-points, 486-point k-mesh for the optics, 72 bands, k·p interpolation between the k-points): 48 s on 4 vCPUs (Intel Xeon)."]}}